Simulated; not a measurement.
{"formula": "AcCl3", "space_group": "P6_3/m", "property": "large polarons", "method": {"name": "r²SCAN+rVV10, by Fröhlich's model and Feynman's solution of it, from the band masses, the Born charges and the vibrations at Γ, with the response to a field in r²SCAN", "program": "dft", "known_error": "In our tests on six simple semiconductors and halides, the electrons' coupling lay within 20% of the value that follows from measurements in five (listed by Devreese, arXiv:cond-mat/0004497) and was half of it in CuCl (whose measured phonon we took from memory), and holes, edges of d or f bands and compounds of Pb, Bi or Po weren't tested."}, "notes": ["Spin–orbit coupling is left out. Where an edge is made of the levels of Ac, other than s levels, it can change that carrier's mass severalfold, and the other values change with the mass.", "Masses are in electron masses, at the polar phonons' energy from each band edge, and α is the Fröhlich coupling. The model leaves out short-range forces, which can trap a carrier whatever its α.", "The remaining notes are on the crystal's structure and ground state.", "The gap of a halide in r²SCAN+rVV10 is typically 25 to 35% too narrow, by our tests."], "caution": "The crystal's structure or ground state is in some doubt; see the notes after the results.", "values": {"electron_frohlich_coupling": 3.5, "electron_polaron_binding_meV": 104, "electron_polaron_mass_m_e": 1.8, "hole_frohlich_coupling": null, "hole_polaron_binding_meV": null, "hole_polaron_mass_m_e": null, "mean_longitudinal_polar_phonon_meV": 28}, "structure": {"cell": {"a": 7.615, "c": 4.553}, "sites": [["Ac", "2c", "1/3", "2/3", 0.25], ["Cl", "6h", 0.3861, 0.0867, 0.25]], "relaxed_in": "r²SCAN+rVV10", "starting_structure": "a measured one from the Crystallography Open Database"}, "ground_state": {"method": "r²SCAN+rVV10", "program": "dft", "energy_above_hull_meV_per_atom": 0, "magnetic_order": "none"}, "notes_on_the_results": {"notes": ["ε∞ is 3.27 and ε₀ is 7.69, and 1/ε∞ − 1/ε₀, as a mean over directions, is 0.175. The longitudinal polar modes that screen most lie at about 29 meV.", "Electrons, at Γ: the conductivity mass is 0.82, and α uses ⟨√m⟩² = 0.83. Summed over the polar modes, α is 3.50, and with a mean phonon of 28 meV the length √(ħ/2mω) is 12.7 Å. The polaron is bound by 104 meV, and its mass is 1.8.", "Holes, at M: the conductivity mass is 1.8, and α uses ⟨√m⟩² = 2.1. Summed over the polar modes, α is 5.50, and with a mean phonon of 28 meV the length √(ħ/2mω) is 8.1 Å. The polaron is bound by 173 meV, and its mass is 13. With the band's anisotropy, the coupling is taken to add to the polaron's mass as α = 6.08 would in a round band. By direction and band, the masses run from about 1.3 to 8.7 or more, so one mass stands for them only roughly. The polaron's binding and mass are unsure, since so strongly coupled a carrier may well trap itself and hop, which a large polaron's model doesn't describe. None of these numbers for the holes counts as a value, since in r²SCAN+rVV10 another valley at Γ, or a flat stretch of the band, lies within 0.05 eV of their edge, and the model leaves that out.", "The remaining notes are on the crystal's structure and ground state.", "Learned potentials relaxed some other structures of this formula and put them higher, and DFT didn't calculate them, so one may still be lower."]}, "run_times": {"this_property": ["r²SCAN+rVV10 finite-difference Γ-point phonons with their ground state (8 atoms, 45 k-points): 1.9 min on 16 vCPUs (AMD EPYC).", "r²SCAN DFPT permittivity and Born charges with their ground state (8 atoms, 45 k-points, 96-point k-mesh for the field's response in a reduced basis, 640-point k-mesh for the sum of the electric susceptibility): 3.4 min on 4 vCPUs (AMD EPYC).", "r²SCAN+rVV10 single point with band energies, 3 runs (8 atoms, 45 k-points): from 14 s (bands at 3 k-points) to 21 s (bands at 49 k-points) on 4 vCPUs (Intel Xeon), summing to 52 s.", "r²SCAN+rVV10 single point with band energies (8 atoms, 45 k-points, bands at 91 k-points): 9 s on 16 vCPUs (AMD EPYC).", "Together these used 49 vCPU-minutes."]}}